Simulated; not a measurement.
{"formula": "CsCuZrBr6", "space_group": "C2", "property": "spin–orbit splittings at the band edges", "method": {"name": "r²SCAN with spin–orbit coupling", "program": "dft", "known_error": "In our tests on 11 semiconductors with no atom heavier than tellurium, r²SCAN's split-off energies were typically 5% under the measured ones (in Carrier and Wei, arXiv:cond-mat/0403409), while its gaps are usually too narrow, and its spin splittings have had only one test against measurement (Sakano et al., arXiv:1205.3005)."}, "notes": ["The bands, and so the gap, were made self-consistent with spin–orbit coupling, with no atom moved.", "Coordinates of k are in the reciprocal axes of the conventional cell.", "The remaining notes are on the crystal's structure and ground state.", "r²SCAN binds monovalent Cu in halides too weakly against divalent Cu and the metal, by 0.3 to 0.5 eV for each Cu atom in our tests against measurement. So it makes the real CuCl, CuBr and CuI unstable, and halides with less Cu too stable.", "r²SCAN+rVV10 puts Cu's and Ag's filled d levels too high, so such a compound's gap is typically 1 to 2 eV too narrow, and can close."], "values": {"r²SCAN_gap_without_the_coupling_eV": 1.97, "r²SCAN_gap_with_the_coupling_eV": 1.96, "valence_top_at": "near k = (0, 1, 0.33)", "conduction_bottom_at": "near k = (0, 1, 0.33)", "valence_spin_splitting_meV": 2, "valence_spin_splitting_coefficient_α_eV_Å": "under 0.05", "conduction_spin_splitting_meV": 6, "conduction_spin_splitting_coefficient_α_eV_Å": 0.05}, "structure": {"cell": {"a": 6.34, "b": 12.733, "c": 7.959, "beta": 94.09}, "sites": [["Cs", "2a", 0, 0, 0], ["Cu", "2b", 0, 0.4849, 0.5], ["Zr", "2b", 0, 0.7288, 0.5], ["Br", "4c", 0.2272, 0.589, 0.3443], ["Br", "4c", 0.2353, 0.8719, 0.3517], ["Br", "4c", 0.2388, 0.238, 0.2324]], "relaxed_in": "r²SCAN+rVV10", "starting_structure": "a calculated one from the Alexandria database"}, "ground_state": {"method": "r²SCAN+rVV10", "program": "dft", "energy_above_hull_meV_per_atom": 71, "magnetic_order": "none"}, "notes_on_the_results": {"notes": ["Without the coupling, neither edge is a threefold level that lies clear of the other bands, so no split-off energy is given.", "Spins at the valence edge: the band's two branches lie 1.5 meV apart. The edge lies 0.132 Å⁻¹ from the zone-boundary point k = (0, 1, 0.5), where time reversal makes them meet, and under 1 meV higher than the band there. Near that point they have no splitting that is linear in k, or one with a coefficient under 0.05 eV Å. The fit gives about 0.021, which is too small to be resolved here.", "Spins at the conduction edge: the band's two branches lie 5.6 meV apart. The edge lies 0.132 Å⁻¹ from the zone-boundary point k = (0, 1, 0.5), where time reversal makes them meet, and 1.2 meV lower than the band there. Near that point they part by 2αk, with a linear coefficient α of 0.05 eV Å along [3 0 2], under 0.05 along [0 1 0], and next to nothing at right angles to both. The spins keep mostly to one axis, roughly along [0 0 1]. Their component along it makes up 92% of their squared length, with each direction of k weighted by its splitting squared. But the spin–orbit field that splits the branches keeps less to one axis than the spins do, since they follow it more fully along some axes than along others. The field's share, which is the largest α² over the sum of α² along α's three principal axes, is 89%, and counts as the overall share. Rashba's pattern makes up 39% of the spins' squared length, with the same weights."]}, "run_times": {"this_property": ["r²SCAN single point, 2 runs (9 atoms): 14 s (36 k-points) and 35 s (120 k-points) on 4 vCPUs (Intel Xeon).", "r²SCAN single point with band energies, 2 runs (9 atoms, 36 k-points): 24 s (bands at 30 k-points) and 39 s (bands at 68 k-points) on 4 vCPUs (Intel Xeon).", "r²SCAN+SOC single point with band energies (9 atoms, 36 k-points, with a search for the band edges over many further k-points): 68 s on 16 vCPUs (Intel Xeon).", "Together these used 26 vCPU-minutes."]}}